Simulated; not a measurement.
{"formula": "NbNi15Al4", "space_group": "P4/mmm", "property": "magnetic ground state among collinear orders", "method": {"name": "r²SCAN", "program": "dft", "known_error": "On metals of V to Ni other than oxides and halides in our tests, it told rightly whether a magnet has a net moment or is an antiferromagnet in 82 of 96, made strong magnets' net moments 14% too large on average, and gave moments to 13 of 22 that have no magnetic order. Its competing phases and elements may have used any of our builds. Put on one zero, their energies agreed within 0.13 meV per atom in nine of ten, but about one magnetic run in fifty ended in another state."}, "notes": ["The moments are spins alone, and a site's is that within a sphere whose radius is about 0.4 of its atom's shortest bond.", "A label such as Ni2 counts that element's sites, in the structure's order.", "Moments that are too large can reverse the polarisation's sign, as they do in iron.", "In our tests r²SCAN made most magnetic metals' net moments too large, a few by over half. A weak moment can be several times too large, and even a large one may not be real."], "caution": "Some of these results are doubtful; see the notes after them.", "structure": {"cell": {"a": 3.56, "c": 17.623}, "sites": [["Nb", "1a", 0, 0, 0], ["Ni", "1c", 0.5, 0.5, 0], ["Ni", "2e", 0, 0.5, 0.5], ["Ni", "2h", 0.5, 0.5, 0.2031], ["Ni", "2h", 0.5, 0.5, 0.4007], ["Ni", "4i", 0, 0.5, 0.1037], ["Ni", "4i", 0, 0.5, 0.3024], ["Al", "2g", 0, 0, 0.205], ["Al", "2g", 0, 0, 0.4011]], "relaxed_in": "r²SCAN", "starting_structure": "a calculated one from the Alexandria database"}, "values": {"magnetic_order": "ferromagnetic", "kind_of_order_is_decided_in_this_method": false, "net_moment_μB_per_formula_unit": 2.61, "magnetisation_T": 0.14, "site_moments_μB": {"Ni2": 0.39, "Ni3": 0.16, "Ni4": 0.4, "Ni5": 0.04, "Ni6": 0.3, "Al2": -0.03}, "spin_polarisation_at_fermi_level_percent": -64, "list_of_orders": [{"order": "spins opposed in none of the Ni4–Ni4 pairs at 3.50 Å and all of the Ni3–Ni3 pairs at 7.16 Å", "energy_meV_per_magnetic_atom": 0.0}, {"order": "parallel spins", "energy_meV_per_magnetic_atom": 0}, {"order": "spins opposed in all of the Ni4–Ni4 pairs at 3.50 Å and all of the Ni3–Ni3 pairs at 7.16 Å (0.3 μB on only 4/5 of the Ni)", "energy_meV_per_magnetic_atom": 9.5}]}, "ground_state": {"method": "r²SCAN", "program": "dft", "energy_above_hull_meV_per_atom": 1}, "notes_on_the_results": {"notes": ["By their coarse meshes of k-points, the list's energies can be several meV off.", "The polarisation is averaged over about 0.1 eV, and is negative since it favours the minority spin.", "The magnetic order is undecided, since the lowest states are too close to rank with confidence. One of them has opposed spins and no net moment, and the values are for another. DFT often gives a metal weak moments that the real one lacks, so this one's may not be real.", "This is the lowest state found from 38 collinear starts. The list's distances and energies, per magnetic atom, are from rougher runs with fewer k-points, on the structure relaxed from parallel spins. With the full k-points, and relaxed only where that promised a gain, the best other state lies 0.1 meV per magnetic atom higher. The list leaves out the state without moments, which lies at +25. The atoms that count as magnetic here are 53% of the Ni."]}}